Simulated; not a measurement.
{"formula": "CsAu2F7", "space_group": "C2/c", "property": "point defect", "of": {"defect": "Au on Cs's site"}, "method": {"name": "r²SCAN supercell at one k-point, searched from several starting structures in PBEsol, corrected for its size, and set against HSE06's band edges", "program": "VASP 6.6.1, with our DFT code for the band edges and the permittivity, and pydefect 0.10.1 for the correction"}, "notes": ["Charges from +4 to −2 were calculated, in a supercell of 80 atoms whose images lie 11.5 Å apart. There, at one mean-value k-point, away from Γ, VASP relaxed 25 defect structures with PBEsol, and then, with r²SCAN, the best at each charge that the defect held. A relaxation stops, often at its first step in the second functional, once it is predicted to gain under 4 meV more in the first or 8 meV in the second, and that gain is counted. One that runs out of steps may have up to 50 meV left. The size correction (after Kumagai and Oba) uses a static permittivity of 4.0 to 5.3 by axis.", "The band edges are HSE06's, by our DFT code, 4.0 eV apart. Aligned by the mean electrostatic potential, HSE06's valence-band top lies 1.06 eV below r²SCAN's, and its conduction-band bottom 0.64 eV above r²SCAN's, whose gap is 2.30 eV with the supercell's settings. These values leave out spin–orbit coupling, which narrows the ground state's gap by 0.13 eV. Unless it is said below, a deep level stays put while those edges move, so its depth changes by that edge's shift.", "Each charge's spin was chosen at a k-point that splits degenerate levels, and in PBEsol unless another came close there, so a higher one may be the true one. Only the nearest neighbours are listed, so longer bonds may be left out.", "The remaining notes are on the crystal's structure and ground state.", "In our tests on compounds of Rh, Ir, Pd, Pt or Au with oxygen or a halogen, the gap in r²SCAN was typically 30 to 50% narrower than HSE06's, which may itself be too wide.", "With spin–orbit coupling a gap in r²SCAN is usually too narrow, so it needn't be nearer the real one than the gap without."], "caution": "Some of these results are doubtful; see the notes after them.", "values": {"stable_charges": null, "transition_levels": null, "formation_energy_with_fermi_level_at_valence_band_top_eV": null, "formation_energy_with_fermi_level_in_mid_gap_eV": null}, "structure": {"cell": {"a": 11.452, "b": 10.803, "c": 7.464, "beta": 125.14}, "sites": [["Cs", "4e", 0, 0.193, 0.25], ["Au", "8f", 0.1868, 0.3999, 0.8533], ["F", "4e", 0, 0.6805, 0.25], ["F", "8f", 0.1322, 0.0333, 0.0486], ["F", "8f", 0.1421, 0.453, 0.4478], ["F", "8f", 0.2328, 0.2509, 0.7628]], "relaxed_in": "r²SCAN", "starting_structure": "a calculated one from the Materials Project"}, "ground_state": {"method": "r²SCAN", "program": "our DFT code", "energy_above_hull_meV_per_atom": 0, "magnetic_order": "none"}, "notes_on_the_results": {"notes": ["The defect's levels aren't settled, since at a charge of +4, +3 and −2 the whole cell rearranged. Started from the same rearrangement, the perfect supercell gains nothing that matters in PBEsol, so the rearrangement is the defect's own, and reaches too far for this cell.", "The study goes on without counting those runs of the defect, so none of the numbers below is settled. That leaves no calculated state at a charge of +4 and +3, though one there may be stable. It may lie far lower, so any formation energy below may be far too high, and any charge beyond those that were calculated is a guess. As the Fermi level rises through the gap, the defect's charge goes from +2 to +1, then 0. (+2/+1) lies 0.09 eV above the valence-band top and 3.92 eV below the conduction-band bottom. (+1/0) lies 1.49 eV above the valence-band top and 2.52 eV below the conduction-band bottom. But one of the defect's orbitals is on the border between those that move with their band edge and those that don't, which leaves its acceptor level (between 3.25 and 4.01 eV above the valence-band top) unsettled.", "At a charge of +2, it has 6 F at 2.07 to 2.96 Å, where Cs had 12 F at 3.06 to 3.71 Å (of which 6 F are now 3.86 to 4.97 Å away), and lies 1.4 Å off the site, and 3 F atoms have moved 0.9 to 1.2 Å off their sites. At a charge of +1, with one unpaired electron and 62% of the atoms' spin on one Au, it has 6 F at 2.12 to 2.95 Å, where Cs had 12 F at 3.06 to 3.71 Å (of which 6 F are now 3.88 to 4.95 Å away), and lies 1.3 Å off the site, and 3 F atoms have moved 0.9 to 1.1 Å off their sites. At a charge of 0, it has 7 F at 2.12 to 3.49 Å, where Cs had 12 F at 3.06 to 3.71 Å (of which 5 F are now 3.59 to 4.13 Å away), and lies 0.8 Å off the site, and 3 F atoms have moved 0.8 to 1.0 Å towards the defect's site.", "Formation energy, not settled: 1.15 eV with the Fermi level in mid-gap (−0.42 eV at the valence-band top and 1.15 eV at the conduction-band bottom), under the conditions of growth that favour the defect most, with chemical potentials, counted from the elements at 0 K, of −0.12 eV for Au and −5.63 eV for Cs, in equilibrium with solid CsAuF₄ from the Materials Project and solid Au₃F₈ from the Materials Project. Under the conditions that favour it least, it costs 0.84 eV more. Where the energy is below zero, the defect would form until it had moved the Fermi level.", "At a charge of +1 the defect can capture an electron from the conduction-band bottom, which frees 2.52 eV. Its luminescence isn't settled, since its levels aren't, so these numbers are only for information. The atoms then move, by 30.1 amu^½ Å in mass-weighted distance, and give 0.81 eV to phonons, so the emission peaks at 1.71 eV. Of that relaxation, 0.24 eV is the correction for the cell's size, mostly for the ions' polarisation beyond it. The motion and its forces are only those within the cell. By the forces that set off that motion, the phonons' mean energy is 32 meV, and so the Huang–Rhys factor is 25. That makes the band 0.38 eV wide at half its height in the cold, and 0.51 eV at 300 K. The two states' parabolas cross 0.91 eV up, which is the classical barrier to capture without light. Any error in HSE06's gap passes into these energies.", "At a charge of +4, +3, +2 and −2 at least one starting structure didn't settle, or rearranged the whole cell, and is left out. Where Au has a partly filled d or f shell, its levels are less sure, since r²SCAN misplaces such a shell. At a charge of +2 a state with two unpaired electrons lay lowest in PBEsol, but had some of its charge in a band. So the one that was kept, with no unpaired electrons, may be an excited state, and that charge more stable than it seems. That near the valence-band top, and at so high a charge, (+2/+1) may not lie in the gap at all, given the error of the correction for the cell's size.", "These further numbers aren't settled. A state at a charge of −1 isn't counted, since a carrier is too loosely held for this method to be trusted on its energy. If it is counted, then by r²SCAN's own states, at +2, +1, 0, −1 and −2, (0/−1) lies 0.12 eV below the conduction-band bottom. A carrier in a wide orbital is counted from its band edge there, and moves with it from r²SCAN to HSE06. The energy of so spread an electron depends on the cell. At its one k-point, the perfect crystal's lowest empty level lies 0.00 eV above the conduction-band bottom."], "on_the_method": {"known_error": "This sort of defect wasn't checked systematically, but donors' levels deeper than 0.1 eV were 0.4 eV from measured ones on average, and anion vacancies' 0.6 eV; formation energies were 0.5 eV off for Schottky and Frenkel pairs, nearly all in halides, and a like calculation of neutral oxygen vacancies was 0.8 eV off."}}, "run_times": {"this_property": ["Our DFT code, r²SCAN single point (20 atoms, 3×3×3 k-mesh): 12 s on 4 vCPUs (Intel Xeon).", "Our DFT code, HSE06 single point with band energies (20 atoms, 3×3×3 k-mesh, bands at 6 k-points): 2.6 min on 16 vCPUs (AMD EPYC).", "Our DFT code, r²SCAN single point with band energies (20 atoms, 48 k-points, bands at 4 k-points): 27 s on 4 vCPUs (Intel Xeon).", "Our DFT code, r²SCAN DFPT Γ-point phonons, permittivity and Born charges with their ground state (20 atoms, 45 k-points, further k-points of its own for the field's response): 76 s on 16 vCPUs (AMD EPYC).", "pydefect, finite-size charge corrections, 24 runs: 2 to 3 s each on 4 vCPUs (Intel Xeon), summing to 57 s.", "Its runs, timed or not, include those on the perfect crystal, and any on an element, but not those behind its hull of competing phases."]}}